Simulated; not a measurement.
{"material": "amorphous Ge₃₄Sb₃₄Te₃₂", "nominal_atomic_percent": {"Ge": 34.0, "Sb": 34.0, "Te": 32.0}, "how_its_cells_were_made": "A learned potential (a NEP) cooled 6 melts of about 100 atoms (starting temperature 1200 K) at 0.7 K/ps, under 0.3 GPa, and another, PET-MAD, annealed them. VASP, in r²SCAN+rVV10 without spin, then relaxed each glass's atoms and volume at 0 K. The melts were cooled under a load, which was chosen to bring six trial glasses near their measured densities. So fast a quench leaves more disorder than a real glass has, and the composition may really crystallise or unmix.", "cell": "Number 6 of 6. One cell's values scatter about the glass's.", "atoms_in_the_cell": {"Ge": 34, "Sb": 34, "Te": 32}, "structure": {"method": "A learned potential's quench, last relaxed in r²SCAN+rVV10 by our DFT code.", "cubic_cell_side_angstrom": 14.497, "positions_angstrom": {"Ge": [[3.61, 6.82, 5.38], [0.05, 11.46, 4.86], [12.41, 0.46, 11.8], [1.71, 7.51, 1.46], [11.99, 4.09, 12.75], [4.5, 12.4, 10.56], [1.52, 10.79, 13.01], [5.91, 10.59, 11.53], [3.1, 13.45, 12.52], [6.94, 1.46, 2.15], [5.42, 8.97, 7.71], [11.01, 12.9, 5.06], [13.67, 11.55, 12.31], [12.36, 1.7, 1.33], [11.02, 11.29, 7.04], [9.25, 0.51, 2.02], [13.65, 6.05, 10.0], [7.98, 0.48, 5.77], [13.68, 14.2, 2.28], [0.98, 8.5, 7.45], [8.91, 13.58, 3.98], [11.75, 9.86, 2.73], [12.68, 12.13, 3.39], [8.43, 12.28, 9.52], [0.49, 7.37, 3.62], [11.78, 4.48, 10.31], [9.01, 8.24, 0.11], [13.62, 7.82, 11.7], [0.57, 2.02, 10.42], [12.55, 7.58, 3.47], [1.09, 9.22, 5.08], [3.8, 1.01, 8.94], [13.49, 7.07, 7.8], [4.2, 7.02, 1.41]], "Sb": [[1.34, 4.62, 10.32], [1.04, 5.22, 0.08], [10.43, 7.19, 5.19], [3.22, 7.13, 7.99], [0.78, 10.57, 9.15], [10.63, 2.38, 3.42], [1.03, 13.61, 0.42], [6.0, 13.26, 6.46], [4.87, 14.17, 2.38], [6.8, 2.6, 4.58], [11.7, 5.57, 1.9], [6.01, 5.78, 4.77], [11.85, 0.89, 5.59], [9.79, 1.28, 7.59], [2.28, 12.86, 4.59], [8.0, 5.02, 13.37], [1.63, 5.11, 4.4], [13.99, 3.87, 2.21], [10.03, 3.05, 14.26], [9.65, 5.6, 8.97], [1.0, 0.86, 3.96], [7.21, 10.14, 0.75], [10.98, 8.04, 7.87], [9.18, 13.44, 14.32], [6.43, 1.3, 12.39], [5.48, 5.38, 9.85], [6.28, 8.13, 2.81], [9.43, 0.98, 12.36], [12.96, 6.31, 13.88], [3.68, 4.98, 12.11], [2.78, 11.82, 1.96], [2.0, 4.28, 7.52], [4.77, 9.84, 13.81], [5.22, 7.01, 13.44]], "Te": [[14.48, 13.5, 10.73], [1.65, 8.44, 11.74], [3.66, 9.43, 4.58], [10.91, 12.93, 9.27], [12.53, 2.19, 9.35], [6.39, 14.03, 9.47], [3.73, 4.62, 2.33], [9.6, 3.97, 6.65], [7.29, 7.02, 6.94], [13.95, 2.32, 13.09], [2.34, 1.43, 1.46], [4.89, 3.32, 7.97], [13.84, 12.26, 7.25], [9.54, 9.68, 4.17], [12.22, 9.83, 10.87], [3.42, 11.37, 8.37], [1.4, 1.29, 7.78], [9.66, 7.13, 12.29], [5.55, 13.35, 13.99], [6.66, 12.12, 3.72], [13.67, 4.86, 6.46], [11.17, 9.7, 0.21], [7.95, 11.01, 7.28], [8.45, 11.22, 11.89], [6.47, 8.47, 10.16], [3.26, 1.55, 11.63], [8.31, 6.31, 1.89], [4.39, 1.17, 5.09], [5.96, 2.96, 0.22], [0.65, 9.89, 0.92], [12.1, 12.99, 13.96], [7.58, 3.65, 10.82]]}}, "density": {"method": "The volume that VASP's r²SCAN+rVV10 gave after the learned potential's quench.", "known_error": "It was about 4% under the measured density in 32 chalcogenide glasses and films.", "g_per_cm3": 5.83}, "thermal_conductivity": {"method": "Calculated by the harmonic theory of Allen and Feldman, in r²SCAN+rVV10 without spin, by our plane-wave PAW DFT code. That relaxed the cell's atoms again at its volume, to 0.003 eV/Å, and found its force constants by perturbation theory, at 300 eV and Γ. They were interpolated to 4×4×4 wavevectors. The long-ranged forces of the Born charges are left out in this cell, where the filled and empty levels at that k-point, which may be a defect's, lie within 0.5 eV, and the levels there are smeared by 0.05 eV. A mode's diffusivity sums its couplings to the others by the heat flux, and we gave that sum's delta function a Gaussian's standard deviation of 0.33 meV, which is four spacings of the lower half of the modes. The modes have Bose–Einstein statistics, and the structure is frozen at every temperature. Anharmonicity, the long free paths of sound waves, any electrons' heat and a film's interfaces are left out.", "known_error": "It usually reads low, and it failed its check on changes. For about 35 chalcogenide glasses and films at room temperature, it gave a median of about 0.75 of the measured value, and 0.6 to 1.15 for eight in ten. Most bulk selenides read about 0.7, as did Ge₂Sb₂Te₅, the best-measured film, while one laboratory's films and two Te-rich glasses mostly read high. It followed the changes among bulk Ge–Ga–Se glasses, but among like tellurides it did worse than assuming none. Other temperatures are unchecked, and many such glasses soften or crystallise below 600 K.", "at_300_k_w_per_m_k": 0.169, "along_x_y_and_z_at_300_k_w_per_m_k": [0.175, 0.161, 0.17], "by_temperature_w_per_m_k": {"100 K": 0.157, "150 K": 0.164, "200 K": 0.167, "250 K": 0.168, "300 K": 0.169, "400 K": 0.169, "500 K": 0.17, "600 K": 0.17}}, "run_times": ["r²SCAN+rVV10 relaxation, perturbation theory and Allen–Feldman sums in our DFT code (100 atoms): 905 s on 16 vCPUs (AMD EPYC)."]}